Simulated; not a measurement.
{"formula": "PbZrO3", "space_group": "Pm-3m", "property": "orbital make-up of the electronic states", "method": {"name": "r²SCAN, with Löwdin's projections of the states", "program": "our DFT code", "known_error": "In our tests on 61 crystals, our DFT code and VASP agreed within 0.05 eV on a centre and 1 point on a share nine times in ten, but another choice of orbitals often changes a share by 10 to 60% of itself, and typically moves a centre by 0.1 eV, or by 0.3 for an early metal's d and 0.7 for a metal's p."}, "notes": ["Our DFT code projects the states on free atoms' orbitals, made orthogonal by Löwdin's method, and our own script averages over energy, so counts and shares are approximate.", "A shell's centre is the mean energy of the middle 80% of its filled states, over all its element's atoms, and its marks are the means around their 10% and 90% points. Its count includes its share of the bonds, so a formally empty shell has one too.", "What a shell has below the lowest energy that is counted, as in the 2s bands of N, O and F, is left out, so its count can be short.", "Energies are from the valence-band top, and states are counted down to −12 eV, or −17 for Pb 6s. A shell may have gaps between its marks, so its centre is a mean and needn't be a level. Weight in a distant band can pull a mark far out, and the centre too.", "The shares of the highest filled and the lowest empty state are means over any states that are degenerate with them. Those within 0.3 eV can differ, since a flatter band nearby can outweigh that state.", "The rest of the states lies in shells that aren't named, such as most elements' outer s, or in no orbital, as between the atoms. Most metals' empty p shells aren't projected on, so their neighbours' counts and shares take in part of that weight.", "These states are calculated without spin–orbit coupling, which would split Pb 6p.", "The remaining notes are on the crystal's structure and ground state.", "The gap in r²SCAN is typically 20 to 30% too narrow, by our tests.", "With spin–orbit coupling a gap in r²SCAN is usually too narrow, so it needn't be nearer the real one than the gap without."], "caution": "The crystal's structure or ground state is in some doubt; see the notes after the results.", "values": {"filled_shells": {"Pb 6s": {"electrons_per_atom": 1.9, "centre_eV": -6.12, "lower_mark_eV": -7.1, "upper_mark_eV": -1.3}, "Pb 6p": {"electrons_per_atom": 0.8, "centre_eV": -2.7, "lower_mark_eV": -4.0, "upper_mark_eV": -1.1}, "Zr 4d": {"electrons_per_atom": 1.8, "centre_eV": -2.97, "lower_mark_eV": -5.0, "upper_mark_eV": -1.4}, "O 2p": {"electrons_per_atom": 4.9, "centre_eV": -1.77, "lower_mark_eV": -3.6, "upper_mark_eV": -0.5}}, "shares_within_0.3_eV_of_the_valence_band_top_percent": {"O 2p": 97, "Pb 6s": 1, "the rest": 1}, "shares_within_0.3_eV_of_the_conduction_band_bottom_percent": {"Pb 6p": 77, "O 2p": 5, "Zr 4d": 2, "the rest": 15}, "shares_of_the_highest_filled_state_percent": {"O 2p": 99, "the rest": 1}, "shares_of_the_lowest_empty_state_percent": {"Pb 6p": 80, "Zr 4d": 2, "O 2p": 2, "the rest": 16}}, "structure": {"cell": {"a": 4.16}, "sites": [["Pb", "1a", 0, 0, 0], ["Zr", "1b", 0.5, 0.5, 0.5], ["O", "3c", 0, 0.5, 0.5]], "relaxed_in": "r²SCAN", "starting_structure": "a calculated one from the Materials Project"}, "ground_state": {"method": "r²SCAN", "program": "our DFT code", "energy_above_hull_meV_per_atom": 92, "magnetic_order": "none"}, "notes_on_the_results": {"notes": ["The remaining notes are on the crystal's structure and ground state.", "Another structure of this formula, a measured one (COD 2003071) in space group Pbam, lies 58 meV per atom below the crystal."]}, "run_times": {"this_property": ["Our DFT code, r²SCAN single point with density of states (5 atoms, 6×6×6 k-mesh, 13×13×13 k-mesh for the density of states): 4 s on 4 vCPUs (AMD EPYC)."]}}